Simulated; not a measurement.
{"formula": "RbCd4P3", "space_group": "R-3m", "property": "effective masses", "method": {"name": "r²SCAN+rVV10 without spin–orbit coupling or phonons, as the bare bands' conductivity masses, averaged over each edge's carriers at 300 K", "program": "The DFT code and BoltzTraP2 26.3.1"}, "notes": ["A carrier's mass is the harmonic mean over directions.", "The distance to the next band is the least at one k-point, among the states within 0.1 eV of the edge.", "Spin–orbit coupling splits a degenerate valence top, and can make the holes' density-of-states mass lighter."], "caution": "Some of these results are doubtful; see the notes after them.", "structure": {"cell": {"a": 4.355, "c": 36.353}, "sites": [["Rb", "3a", 0, 0, 0], ["Cd", "6c", 0, 0, 0.1973], ["Cd", "6c", 0, 0, 0.4119], ["P", "3b", 0, 0, 0.5], ["P", "6c", 0, 0, 0.2681]], "relaxed_in": "r²SCAN+rVV10", "starting_structure": "a calculated one, made by putting other elements into a structure from the Materials Project or the Crystallography Open Database and relaxing it with the learned potential PET-OMat"}, "values": {"electron_mass_mₑ": 0.094, "electron_masses_by_direction_mₑ": {"in the ab plane": 0.069, "along c": 0.33}, "electron_density_of_states_mass_mₑ": 0.1, "effective_density_of_conduction_states_at_300_K_per_cm3": 8e+17, "conduction_bottom_at": "Γ", "distance_to_the_next_conduction_band_eV": 0.79, "hole_mass_mₑ": 0.47, "hole_masses_by_direction_mₑ": {"in the ab plane": 0.34, "along c": 1.9}, "hole_density_of_states_mass_mₑ": 0.96, "effective_density_of_valence_states_at_300_K_per_cm3": 2.3e+19, "valence_top_at": "Γ", "distance_to_the_next_valence_band_eV": 0.0}, "ground_state": {"method": "r²SCAN+rVV10", "program": "dft", "energy_above_hull_meV_per_atom": 0, "magnetic_order": "none"}, "notes_on_the_results": {"notes": ["Two bands meet at the valence top, to within 5 meV.", "The gap of these bands, 0.27 eV, is well under HSE06's with spin–orbit coupling, 0.57, so a light band's mass is probably too light.", "The remaining notes are on the crystal's structure and ground state.", "Learned potentials relaxed some other structures of this formula and put them higher, and DFT didn't calculate them, so one may still be lower.", "In r²SCAN+rVV10, a gap as narrow as this crystal's is often half the real one, or less."], "on_the_method": {"known_error": "These bands' gap is far from HSE06's, which our tests don't cover, and a light band's mass can then be off by a factor of two or more."}}, "run_times": {"this_property": ["r²SCAN+rVV10 single point with band energies, 2 runs (8 atoms, 121 k-points): 8 s (bands at 42 k-points) and 9 s (bands at 77 k-points) on 4 vCPUs (AMD EPYC).", "r²SCAN+rVV10 single point with band energies, 4 runs (8 atoms, 121 k-points): from 3 s (bands at 102 k-points) to 10 s (bands at 320 k-points) on 16 vCPUs (AMD EPYC), summing to 26 s.", "BoltzTraP2, band interpolation and Boltzmann transport (8 atoms, 6 bands, 286 irreducible k-points): 14 s on 4 vCPUs (Intel Xeon).", "Together these used 9.0 vCPU-minutes."]}}